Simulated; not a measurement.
{"formula": "Gd3ReO8", "space_group": "P2_1/c", "property": "altermagnetism and spin splitting", "method": {"name": "r²SCAN", "program": "dft", "known_error": "Its classing of a given order agreed with a second analysis for all 137 antiferromagnets in our tests, so it is as sure as the calculated order and structure."}, "notes": ["These values belong to the calculated collinear order, which may well not be the real one, and another order would have others.", "The values leave out spin–orbit coupling.", "The remaining notes are on the crystal's structure and ground state.", "The gap in r²SCAN is typically 20 to 30% too narrow, by our tests.", "r²SCAN can choose the wrong magnetic order, or give one to a crystal that really has none."], "caution": "The crystal's structure or ground state is in some doubt; see the notes after the results.", "values": {"is_altermagnet": false, "largest_spin_moment_within_a_sphere_μB": 6.87, "best_other_order_less_best_altermagnet_meV_per_magnetic_atom": -0.5}, "structure": {"cell": {"a": 7.292, "b": 6.059, "c": 14.582, "beta": 111.15}, "sites": [["Gd", "4e", 0.0962, 0.2412, 0.2012], ["Gd", "4e", 0.1611, 0.2016, 0.4455], ["Gd", "4e", 0.3939, 0.6892, 0.3334], ["Re", "4e", 0.3211, 0.7452, 0.0903], ["O", "4e", 0.0892, 0.6966, 0.9815], ["O", "4e", 0.1468, 0.0279, 0.8413], ["O", "4e", 0.1688, 0.6505, 0.1693], ["O", "4e", 0.1867, 0.528, 0.827], ["O", "4e", 0.2497, 0.0417, 0.0957], ["O", "4e", 0.3771, 0.051, 0.5895], ["O", "4e", 0.4699, 0.2047, 0.7885], ["O", "4e", 0.4748, 0.699, 0.5205]], "relaxed_in": "r²SCAN", "starting_structure": "a measured one from the Crystallography Open Database"}, "ground_state": {"method": "r²SCAN", "program": "dft", "energy_above_hull_meV_per_atom": 0, "magnetic_order": "antiferromagnetic", "kind_of_order_is_decided_in_this_method": false}, "notes_on_the_results": {"notes": ["In the calculated order, spins are opposed in all of the Gd1–Gd2 pairs at 3.43 Å and in all of the Gd1–Gd3 pairs at 3.44 Å. An element's sites are numbered as they come in the structure. The real crystal's pattern can be another.", "It isn't an altermagnet, since an inversion takes one spin's atoms to the other's, which makes the two spins' bands the same at every k-point. Of the orders that were searched, the best altermagnet lies 0.5 meV per Gd higher. That compares the best order of each sort on the structure and k-points of the search's rougher runs, and so leaves out what each gains by relaxing.", "The remaining notes are on the crystal's structure and ground state.", "Learned potentials relaxed some other structures of this formula and put them higher, and DFT didn't calculate them, so one may still be lower.", "The magnetic order is undecided, since the lowest states are too close to rank with confidence."]}}